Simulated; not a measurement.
{"material": "PtAl with Zn on 5 of 12 Al sites", "family": "alloyed compounds of solder joints and wire bonds", "design": {"compound": "PtAl", "pad_additive": "none", "pad_percent": 20, "solder_additive": "Zn", "solder_percent": 40}, "formula": "Pt12Al7Zn5", "started_from": "a structure of the plain compound from a list of calculated crystals, which a learned potential may have relaxed", "space_group_of_that_start": "P2_13", "method": "r²SCAN, at 0 K, with the cell and atoms relaxed and without spin–orbit coupling", "check_against_measurements": {"summary": "For plain compounds the change of volume passed its check against diffraction, where differences between two missed by 1.6 percentage points (root mean square, 106 crystals), or 2.1 for those of Fe and Co (19). So did an additive's effect on it in alloys without Fe or Co, missing by 0.8 in 10 series. The heat was compared with calorimetry on 52 crystals, and on 11 additions, whose effects it missed by 3.7 kJ for each mole of atoms, against a bar of 2.5, and the energy above rivals is unchecked.", "properties": {"change of volume": {"bar": "missed, with an error in an additive's effect of 1.01 percentage points in alloys with Fe or Co, the only ones that missed, against a bar of 1 and 1.7 for predicting no change", "least_change_taken_as_resolved": "2.2 percentage points"}, "heat of reaction": {"bar": "missed, with an error in a change of 11 kJ for each mole of atoms, against a bar of 8 and 27 for predicting no change", "least_change_taken_as_resolved": "11.1 kJ/mol of atoms"}}}, "warnings": "The compound is in the lowest of the ordered structures that were tried, which isn't always the one that is known, and it may form only when hot or under pressure. Most measured compounds of Cu, Ni, Fe and Co give out more heat than is calculated, so a positive heat needn't mean that one doesn't form. The rivals are the elements and a list of binary compounds, calculated in the same way, with no solid solutions or ternary compounds. Phonons aren't tested.", "volume_change_on_forming_from_the_solid_elements_percent": -4.83, "heat_of_formation_kJ_per_mole_of_atoms": -83.48, "energy_above_its_rivals_kJ_per_mole_of_atoms": 4.44, "rivals_lowest_mixture_by_shares_of_the_atoms": {"PtAl": 0.583, "PtZn": 0.417}, "largest_move_of_an_atom_on_relaxing_angstrom": 0.1, "largest_strain_of_the_cells_shape_percent": 0.3, "passes_the_test_of_stability": true, "test_of_stability": "On relaxing, no atom moves by over 0.6 Å and the cell's shape strains by at most 12%. The crystal also lies at most 5 kJ for each mole of atoms above its rivals, or, if the compound without additives already lies above its own rivals, at most 5 kJ more than that.", "volume_cubic_angstrom_per_atom": 14.554, "density_g_per_cm3": 13.581, "structure_before_relaxing": {"cell_angstrom": [[6.9047, 0.0, 0.0], [-3.4524, 5.9797, 0.0], [0.0, 0.0, 8.4565]], "symbols": ["Al", "Al", "Al", "Al", "Pt", "Pt", "Pt", "Pt", "Zn", "Zn", "Al", "Zn", "Pt", "Pt", "Pt", "Pt", "Al", "Zn", "Zn", "Al", "Pt", "Pt", "Pt", "Pt"], "fractional_positions": [[0.12678, 0.56339, 0.71831], [0.60328, 0.39672, 0.05164], [0.5, 0.0, 0.84509], [0.43661, 0.37322, 0.71831], [0.20747, 0.10373, 0.94813], [0.7296, 0.2704, 0.6148], [0.83333, 0.66667, 0.82227], [0.89627, 0.29253, 0.94813], [0.79345, 0.89672, 0.05164], [0.26994, 0.73006, 0.38497], [0.16667, 0.33333, 0.17842], [0.10328, 0.70655, 0.05164], [0.87413, 0.43707, 0.28147], [0.39627, 0.60373, 0.94813], [0.5, 0.0, 0.1556], [0.56293, 0.62587, 0.28147], [0.46011, 0.23006, 0.38497], [0.93661, 0.06339, 0.7183], [0.83333, 0.66667, 0.51175], [0.76994, 0.03989, 0.38497], [0.5408, 0.7704, 0.6148], [0.06293, 0.93707, 0.28147], [0.16667, 0.33333, 0.48893], [0.2296, 0.9592, 0.6148]]}, "structure_after_relaxing": {"cell_angstrom": [[6.9004, -0.0085, 0.0035], [-3.4577, 5.9964, 0.0045], [0.0043, 0.0088, 8.4479]], "symbols": ["Al", "Al", "Al", "Al", "Pt", "Pt", "Pt", "Pt", "Zn", "Zn", "Al", "Zn", "Pt", "Pt", "Pt", "Pt", "Al", "Zn", "Zn", "Al", "Pt", "Pt", "Pt", "Pt"], "fractional_positions": [[0.12058, 0.56059, 0.71598], [0.60926, 0.40197, 0.05135], [0.50417, -0.00118, 0.84786], [0.43706, 0.37494, 0.7175], [0.21622, 0.11256, 0.95103], [0.7284, 0.25946, 0.61582], [0.82924, 0.6562, 0.81352], [0.90257, 0.30711, 0.94957], [0.79752, 0.89734, 0.04772], [0.26523, 0.729, 0.38214], [0.16381, 0.33508, 0.17643], [0.10444, 0.71562, 0.05602], [0.86153, 0.42355, 0.28279], [0.39668, 0.59876, 0.94615], [0.50607, 0.0072, 0.15254], [0.55997, 0.62188, 0.27831], [0.45869, 0.22923, 0.38688], [0.9345, 0.05626, 0.72375], [0.83609, 0.66976, 0.50784], [0.7663, 0.03098, 0.38556], [0.52649, 0.76304, 0.6188], [0.07138, 0.94901, 0.28504], [0.16439, 0.33137, 0.48528], [0.23941, 0.97028, 0.6221]]}, "additives_sites": "One ordered arrangement, the lowest that the learned potential PET-MAD found on relaxing candidates. It also gave the starting volume.", "unused_percentage": "Where the design's additive is \"none\", nothing is added, and the percentage beside it has no effect.", "run_times": ["search of arrangements with the learned potential PET-MAD (24 atoms): 46 s on 16 vCPUs (Intel Xeon).", "r²SCAN relaxation of the cell (24 atoms): 498 s on 16 vCPUs (Intel Xeon).", "r²SCAN relaxation of the cell (24 atoms): 240 s on 60 vCPUs (AMD EPYC).", "r²SCAN bands in the DFT code (24 atoms): 59 s on 60 vCPUs (AMD EPYC)."]}